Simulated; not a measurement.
{"formula": "YPt4In4", "space_group": "P6_3/mmc", "property": "optical response and colour of a metal", "method": {"name": "r²SCAN", "program": "dft", "known_error": "In our tests on 21 metals, its reflectance near 633 nm missed the measured one by 4 percentage points in the median, but by 19 to 28 in copper, TiN and AuAl₂, and in an earlier test by 38 in VN."}, "notes": ["The spectrum is that of independent particles, without local fields or spin–orbit coupling. The free electrons' damping isn't calculated, but taken as 0.1 eV. The transitions between bands are smeared by 0.1 eV, and their lifetimes, which would smooth peaks and dips, are left out.", "A reflectance is a flat surface's at normal incidence, and the colour is that of its mirror reflection in daylight. They and ε are means over polarisations. The film is free-standing and has that mean ε, and the sunlight is AM1.5G. The sphere is far smaller than the wavelength, and a value for a range is a mean over photon energy. The dip is the lowest clear local minimum from 390 to 750 nm, and its place is only rough.", "The lowest plasmon is taken as the first energy at which ε₁ rises through zero with an ε₂ under 2, or under 5 if that zero is sharp. The strongest peak of energy loss can lie far higher. Over 8 eV ε₁ often grazes zero, so the plasmon can be many eV wide, and another zero could have counted. Its energy hasn't been tested against measurement."], "values": {"unscreened_plasma_energy_of_free_electrons_eV": 5.06, "least_unscreened_plasma_energy_over_polarisations_eV": 2.74, "polarisation_of_plasmon_and_onset": "across c", "lowest_plasmon_eV": 12.35, "interband_onset_eV": null, "reflectance_percent": {"450 nm": 43, "550 nm": 51, "633 nm": 60, "650 nm": 61}, "permittivity_at_633_nm": {"ε1": -5.3, "ε2": 17}, "dip_in_reflectance": {"wavelength_nm": 400, "reflectance_percent": 40}, "interband_ε2": {"0.5 eV": 54, "0.75 eV": 36, "1 eV": 26, "1.25 eV": 17, "1.5 eV": 18, "2 eV": 16, "3 eV": 10, "5 eV": 8.3}, "plasmonic_quality_−ε1/ε2_at_633_nm": 0.31, "colour_CIELAB": {"L*": 77, "a*": 2, "b*": 9, "C*": 10}, "sunlight_absorbed_by_an_opaque_piece_percent": 40, "daylight_through_a_10_nm_film_percent": 31, "width_of_hyperbolic_range_eV": 0.0, "absorption_of_a_small_sphere_in_water_um2_per_um3": {"400 to 700 nm": 21, "700 to 1350 nm": 5.6}, "mean_interband_ε2_from_800_to_2500_nm": 28}, "structure": {"cell": {"a": 4.567, "c": 20.069}, "sites": [["Y", "2c", "1/3", "2/3", 0.25], ["Pt", "4f", "1/3", "2/3", 0.0946], ["Pt", "4f", "1/3", "2/3", 0.6799], ["In", "4e", 0, 0, 0.1414], ["In", "4f", "1/3", "2/3", 0.5417]], "relaxed_in": "r²SCAN", "starting_structure": "a calculated one from the Materials Cloud three-dimensional crystals database, as copied in the data set Massive Atomic Diversity"}, "ground_state": {"method": "r²SCAN", "program": "dft", "energy_above_hull_meV_per_atom": 0, "magnetic_order": "none"}, "notes_on_the_results": {"notes": ["The free electrons' plasma energy is 5.06 eV (5.9 across c and 2.7 along c). The plasmon is given for light polarised across c, where the crystal conducts best. That polarisation's ε₁ first rises through zero at 2.77 eV, but with an ε₂ of 8.8 that is too damped to count as a plasmon. The lowest zero that is sharp, or has little loss, is the plasmon at 12.35 eV.", "Up to 8 eV, the mean ε₂ of the transitions between bands has a local peak of 22 at 1.7 eV. For light polarised across c, the ε₂ of the transitions between bands is already over 1 at 0.3 eV, the lowest energy that is looked at, so no onset is given. A clear window, in which it stays under 1 just above the plasmon, is looked for only where the plasmon lies under 5 eV.", "The absorption of a small sphere of it in water has no strong, clear peak between 0.5 and 5 eV, but rises to 58 μm² per μm³ by 5 eV. The sphere's plasmon needs ε₁ near −3.5 and a small ε₂.", "From 0.35 eV to 1.88 eV, ε₁ is negative for one polarisation and positive for another, and that is the widest of several such stretches. But to count as hyperbolic it has to be larger in size than ε₂ in both, and no such range is 0.05 eV wide. Within that stretch it comes nearest at 1.33 eV, where ε is −16 + 15i across c and 14 + 23i along c."]}, "run_times": {"this_property": ["r²SCAN single point with independent-particle optics (18 atoms, 300 k-points, 154 empty bands): 47 min on 4 vCPUs (AMD EPYC)."]}}